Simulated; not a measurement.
{"formula": "Ba2SiO4", "space_group": "Pnma", "property": "point defect", "of": {"defect": "Al on Si's site"}, "method": {"name": "HSE06 supercell at one k-point, with the atoms relaxed from where r²SCAN left them after a search in PBEsol, and corrected for its size, with r²SCAN's changes of energy in a larger supercell of 112 atoms", "program": "VASP 6.6.1, with our DFT code for the band gap and the permittivities, and pydefect 0.10.1 for the correction", "known_error": "Only two deep acceptors' levels were checked, which were 0.06 and 0.13 eV deeper than measured; those tests had no larger supercell and no relaxation in the hybrid."}, "notes": ["Charges from +1 to −1 were calculated, in a supercell of 56 atoms whose images lie 9.5 Å apart. There, at one mean-value k-point, away from Γ, VASP relaxed 17 defect structures with PBEsol, and then, with r²SCAN, the best at each charge that the defect held. A relaxation stops, often at its first step in the second functional, once it is predicted to gain under 4 meV more in the first or 8 meV in the second, and that gain is counted. One that runs out of steps may have up to 50 meV left. The size correction (after Kumagai and Oba) uses a static permittivity of 12.5 to 18.2 by axis.", "This Al has no valence electron left to give once the defect's charge is −1, so at +1 the further holes are on the host's atoms. Only the nearest neighbours are listed, so longer bonds may be left out.", "The remaining notes are on the crystal's structure and ground state.", "The gap in r²SCAN is typically 20 to 30% too narrow, by our tests."], "caution": "Some of these results are doubtful; see the notes after them.", "structure": {"cell": {"a": 7.521, "b": 5.802, "c": 10.257}, "sites": [["Ba", "4c", 0.0086, 0.25, 0.1943], ["Ba", "4c", 0.3389, 0.25, 0.9155], ["Si", "4c", 0.272, 0.25, 0.5794], ["O", "4c", 0.1941, 0.25, 0.4291], ["O", "4c", 0.4885, 0.25, 0.584], ["O", "8d", 0.1929, 0.0189, 0.6498]], "relaxed_in": "r²SCAN", "starting_structure": "a calculated one from the Materials Project"}, "values": {"host_band_gap_eV": 6.42, "stable_charges": null, "transition_levels": [{"charges": "+1/0", "above_valence_band_eV": null, "below_conduction_band_eV": null}, {"charges": "0/-1", "above_valence_band_eV": 1.0, "below_conduction_band_eV": 5.42}], "capture_of_a_carrier": {"charge_before": 0, "captures": "electron", "zero_phonon_line_eV": 5.42, "relaxation_energy_eV": 1.29, "mean_phonon_energy_meV": 50, "huang_rhys_factor": 25.9, "classical_barrier_to_nonradiative_capture_eV": 3.31, "emission_peak_if_radiative_eV": 4.13, "emission_width_at_300_K_eV": 0.69}}, "ground_state": {"method": "r²SCAN", "program": "our DFT code", "energy_above_hull_meV_per_atom": 0, "magnetic_order": "none"}, "notes_on_the_results": {"notes": ["VASP then relaxed the perfect cell and three of the defect's structures in HSE06, on the same lattice. The perfect cell's atoms moved by up to 0.02 Å, which gained 0.02 eV, and the defect's structures were given the same moves beforehand. The valence-band top is the perfect cell's highest level, moved by r²SCAN's step from its k-point to the true top, and the gap of 6.4 eV is HSE06's by our DFT code.", "The study in r²SCAN has these doubts. At a charge of +1, but for the move of the valence-band top to HSE06's, holes are bound hardly more deeply than in the perfect crystal, if at all, and may lie on the host. So that charge isn't counted. Whether a charge more positive than 0 is stable isn't known, since that turns on an energy that this method can't give. The hybrid started only from its structures, so a level beside a charge of +1 isn't settled here either.", "With r²SCAN, VASP also relaxed the states that are stable or nearly so in a larger supercell, of 112 atoms whose images lie 12.7 Å apart, and corrected them likewise. That changed their energies by +0.05 eV at +1, −0.01 eV at 0 and −0.02 eV at −1. HSE06 wasn't run in that cell, and its energies at those charges are given the same changes.", "As the Fermi level rises through the gap, the defect's charge seems to go from +1 to 0, then −1. (+1/0) isn't settled, and came out 0.80 eV above the valence-band top and 5.62 eV below the conduction-band bottom. (0/−1) lies 1.00 eV above the valence-band top and 5.42 eV below the conduction-band bottom.", "Counting from the valence-band top, the study from r²SCAN's energies, in the same gap, has (+1/0) at 0.52 eV; (0/−1) at 1.11 eV. Not all of that study's levels are settled.", "At a charge of −1, it has 4 O at 1.75 to 1.77 Å, where Si had 4 O at 1.63 Å. At a charge of 0, with one unpaired electron and 70% of the atoms' spin on one O, it has 4 O at 1.72 to 1.80 Å, where Si had 4 O at 1.63 Å. At a charge of +1, it has 4 O at 1.67 to 1.82 Å, where Si had 4 O at 1.63 Å, and one O atom has moved 0.8 Å off its site, and two O have formed a bond of 1.53 Å.", "The defect's own relaxation in HSE06 gained 0.02 eV at +1, 0.10 eV at 0 and 0.01 eV at −1.", "At a charge of 0 the defect can capture an electron from the conduction-band bottom, which frees 5.42 eV. The atoms then move, by 4.3 amu^½ Å in mass-weighted distance, and give 1.29 eV to phonons, so the emission peaks at 4.13 eV. Of that relaxation, 0.47 eV is the correction for the cell's size, mostly for the ions' polarisation beyond it. The motion and its forces are only those within the cell. By the forces that set off that motion, the phonons' mean energy is 50 meV, and so the Huang–Rhys factor is 26. That makes the band 0.60 eV wide at half its height in the cold, and 0.69 eV at 300 K. The two states' parabolas cross 3.3 eV up, which is the classical barrier to capture without light. Any error in HSE06's gap passes into these energies. Stiff modes rule the phonons' mean energy, so the Huang–Rhys factor is a lower bound. In our one test, HSE06 put the emission of C in GaN 0.6 eV too low.", "HSE06 often makes so wide a gap too narrow, by a few tenths of an eV or, in the widest, by over 2 eV, so levels may lie further from one edge or both than is given, and one just inside the true gap may be missed."]}, "run_times": {"this_property": ["Our DFT code, r²SCAN single point (28 atoms, 24 k-points): 45 s on 4 vCPUs (AMD EPYC 7571).", "Our DFT code, HSE06 single point with band energies (28 atoms, 18 k-points, bands at 7 k-points): 2.0 min on 16 vCPUs (AMD EPYC 9R45).", "Our DFT code, r²SCAN single point with band energies (28 atoms, 54 k-points, bands at 4 k-points): 20 s on 4 vCPUs (Intel Xeon 6975P-C).", "Our DFT code, r²SCAN DFPT Γ-point phonons, permittivity and Born charges with their ground state (28 atoms, 24 k-points, further k-points of its own for the field's response): 4.1 min on 4 vCPUs (Intel Xeon 6975P-C).", "pydefect, finite-size charge corrections, 21 runs: 2 to 3 s each on 4 vCPUs, summing to 58 s.", "Its runs, timed or not, include those on the perfect crystal, and the semilocal search for the defect's structures."]}}